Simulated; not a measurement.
{"formula": "RbTlPuCl6", "space_group": "Cc", "property": "magnetic ordering temperature, exchange couplings and magnons", "method": {"name": "r²SCAN+U (U = 1 eV on Pu) fit to collinear orders' energies, with a classical Monte Carlo", "program": "The DFT code and UppASD 6.0.2", "known_error": "Our tests had too few crystals with such spins to give its error."}, "notes": ["These values belong to the calculated collinear order, which may well not be the real one, and another order would have others.", "The couplings are from the energies of collinear orders, with the relaxed crystal held. 14 runs were made, in cells of up to 36 atoms. The k-meshes have 8 to 18 points.", "The Curie–Weiss temperature is much rougher than an ordering temperature, and can have the wrong sign where couplings compete.", "With the same couplings, quantum spins S would have mean-field and Curie–Weiss temperatures (S + 1)/S times as large as these classical ones.", "With a U the couplings and magnons may still be too strong. Classical spins order too low, which can hide that in the temperature.", "The remaining notes are on the crystal's structure and ground state.", "An order of f orbitals can distort a crystal far more here than it really does.", "r²SCAN+U can choose the wrong magnetic order, or give one to a crystal that really has none."], "caution": "Some of these results are doubtful; see the notes after them.", "structure": {"cell": {"a": 7.368, "b": 13.053, "c": 11.57, "beta": 90.01}, "sites": [["Rb", "4a", 0, 0.1695, 0], ["Tl", "4a", 0.0064, 0.4922, 0.7263], ["Pu", "4a", 0.0038, 0.1619, 0.612], ["Cl", "4a", 0.0601, 0.0014, 0.2357], ["Cl", "4a", 0.2125, 0.2706, 0.7466], ["Cl", "4a", 0.2332, 0.285, 0.2436], ["Cl", "4a", 0.2759, 0.448, 0.9924], ["Cl", "4a", 0.2865, 0.1023, 0.4943], ["Cl", "4a", 0.4544, 0.1651, 0.0031]], "relaxed_in": "r²SCAN+U (U = 1 eV on Pu)", "starting_structure": "a calculated one from the Alexandria database"}, "values": {"curie_temperature_K": null}, "ground_state": {"method": "r²SCAN+U", "program": "dft", "energy_above_hull_meV_per_atom": 2, "magnetic_order": "ferromagnetic", "kind_of_order_is_decided_in_this_method": false}, "notes_on_the_results": {"notes": ["Because of the f moments of Pu, none of the figures below is given as a value.", "They are fitted to E = −Σ J e·e over pairs of unit vectors, so a positive J favours parallel spins. There are 6 couplings, out to 7.5 Å, which take in those of longer bonds. The fit misses the energies by 0.01 meV per spin, where those energies span 0.24 meV per spin. The spins are Pu 4.0 μB, by the orders' net moments. Spin–orbit coupling is left out, and the functional describes the f moments of Pu badly, so what follows may be far from the truth.", "The chief couplings in meV, each with the first atom's number of such neighbours: Pu–Pu +0.04 (2 at 7.16 Å), +0.03 (2 at 7.23 Å), +0.01 (2 at 7.23 Å), −0.01 (2 at 7.37 Å), +0.06 (2 at 7.49 Å), +0.02 (2 at 7.49 Å).", "All of one atom's couplings add up to: Pu +0.29 meV.", "In the model this order is stable against every small turn, so no spiral, canting or other order lies lower.", "In a classical Monte Carlo (UppASD) it orders at 0.82 K, against 1.1 K in mean field. The Curie–Weiss temperature is +1.1 K for these classical spins.", "Magnons, by UppASD's linear spin-wave theory without anisotropy: their band is 0.24 meV wide, and the stiffness D of ħω = Dq² is 1.1 meV Å², the geometric mean of three principal values that run from 0.45 to 2.1. That is an exchange stiffness A of 0.01 pJ/m.", "The remaining notes are on the crystal's structure and ground state.", "The crystal's relaxation moved far from the starting structure.", "The crystal's relaxation began in space group P-31c with 18 atoms in the primitive cell, and didn't keep that symmetry.", "The ground state's moments on plutonium are the spins alone, without the orbital moments that spin–orbit coupling brings. The real moments on plutonium, and their order, may be quite different, or they may vanish.", "The magnetic order is undecided, since the lowest states are too close to rank with confidence. The spins lie 7.2 Å or more apart and hardly couple, so they would be paramagnetic at all but the lowest temperatures."]}, "run_times": {"this_property": ["r²SCAN+U single point, 13 runs (spin-polarised): from 29 s (36 atoms, 9 k-points) to 3.1 min (36 atoms, 8 k-points) on 16 vCPUs, summing to 18 min.", "r²SCAN+U single point (18 atoms, 18 k-points, spin-polarised): 2.2 min on 4 vCPUs (Intel Xeon).", "UppASD, classical Heisenberg Monte Carlo temperature scan with the model's ground state and spin waves (2 spins and 12 couplings per cell, supercells of some thousands of spins): 18 s on 16 vCPUs (AMD EPYC).", "Together these used 5.1 vCPU-hours."]}}